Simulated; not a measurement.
{"material": "Ti5Si3", "structure_type": "Mn5Si3 type", "space_group": "P6_3/mcm (193)", "method": "Plane-wave PAW DFT, on a perfect, fully ordered crystal. r²SCAN, PBEsol and RPBE each relaxed it at 0 K within its space group, and searched its primitive cell for a lower electronic or magnetic state. Each keeps its own lattice. The main method is r²SCAN, whose lattice and moments any further method takes, with no such search. Spin–orbit coupling is left out unless it's named. The linearised Boltzmann equation was solved with harmonic phonons and their couplings from density-functional perturbation theory. It leaves out thermal expansion, anharmonicity, defects, and scattering by other electrons or by spins. A mean resistivity is that of the mean conductivity. A mean free path is the Fermi surface's ρλ over the resistivity, unless it's weighted by the current.", "lab_check": "This method missed its lab check. At room temperature the main method differed from the measured phonon-limited resistivities of 10 compounds by a factor of 1.6 on average (7 too low). Studies of one compound can differ by 70%. It differed from 16 less certain values, most of which include defects' resistance, by a factor of 1.9 on average (15 too low).", "conventional_cell_by_method": {"r²SCAN": {"a_A": 7.4441, "c_A": 5.1117}, "PBEsol": {"a_A": 7.4025, "c_A": 5.0698}, "RPBE": {"a_A": 7.5177, "c_A": 5.1745}}, "primitive_cell_in_r²SCAN": {"vectors_A": [[7.4441, 0.0, 0.0], [-3.7221, 6.4468, 0.0], [0.0, 0.0, 5.1117]], "fractional_sites": [["Ti", 0.3333, 0.6667, 0.5], ["Ti", 0.6667, 0.3333, 0.0], ["Ti", 0.6667, 0.3333, 0.5], ["Ti", 0.3333, 0.6667, 0.0], ["Ti", 0.2505, 0.0, 0.75], ["Ti", 0.2505, 0.2505, 0.25], ["Ti", 0.0, 0.7495, 0.25], ["Ti", 0.0, 0.2505, 0.75], ["Ti", 0.7495, 0.7495, 0.75], ["Ti", 0.7495, 0.0, 0.25], ["Si", 0.6081, 0.0, 0.75], ["Si", 0.6081, 0.6081, 0.25], ["Si", 0.0, 0.3919, 0.25], ["Si", 0.0, 0.6081, 0.75], ["Si", 0.3919, 0.3919, 0.75], ["Si", 0.3919, 0.0, 0.25]]}, "by_method": {"r²SCAN": {"resistivity_uohm_cm": {"295 K": {"along a": 60.8, "along c": 30.2, "mean": 45.5}, "373 K": {"along a": 81.2, "along c": 40.2, "mean": 60.6}, "673 K": {"along a": 165.0, "along c": 78.3, "mean": 120.0}}, "at_295_K": {"mean_free_path_nm": {"along a": 4.42, "along c": 5.36}, "current_weighted_mean_free_path_nm": {"along a": 4.62, "along c": 5.61}}, "on_the_0_K_Fermi_surface": {"electron_phonon_coupling": 0.253, "transport_coupling": {"along a": 0.277, "along c": 0.268}, "log_mean_phonon_meV": 24.2, "squared_plasma_energy_eV2": {"along a": 5.07, "along c": 9.47}}}, "PBEsol": {"resistivity_uohm_cm": {"295 K": {"along a": 58.6, "along c": 28.8, "mean": 43.6}, "373 K": {"along a": 78.2, "along c": 38.2, "mean": 58.0}, "673 K": {"along a": 160.0, "along c": 74.6, "mean": 116.0}}, "at_295_K": {"mean_free_path_nm": {"along a": 4.43, "along c": 5.52}, "current_weighted_mean_free_path_nm": {"along a": 4.66, "along c": 5.81}}, "on_the_0_K_Fermi_surface": {"electron_phonon_coupling": 0.237, "transport_coupling": {"along a": 0.258, "along c": 0.249}, "log_mean_phonon_meV": 24.1, "squared_plasma_energy_eV2": {"along a": 4.9, "along c": 9.23}}}, "RPBE": {"resistivity_uohm_cm": {"295 K": {"along a": 65.2, "along c": 33.2, "mean": 49.3}, "373 K": {"along a": 87.5, "along c": 43.9, "mean": 65.8}, "673 K": {"along a": 180.0, "along c": 85.3, "mean": 131.0}}, "at_295_K": {"mean_free_path_nm": {"along a": 4.14, "along c": 5.01}, "current_weighted_mean_free_path_nm": {"along a": 4.38, "along c": 5.27}}, "on_the_0_K_Fermi_surface": {"electron_phonon_coupling": 0.237, "transport_coupling": {"along a": 0.258, "along c": 0.249}, "log_mean_phonon_meV": 23.1, "squared_plasma_energy_eV2": {"along a": 4.54, "along c": 8.23}}}}, "mean_resistivity_at_295_K": {"range_across_methods_as_percent_of_their_mean": 12.0, "over_copper's_in_the_same_functional": {"r²SCAN": 27.4, "PBEsol": 26.9, "RPBE": 26.4}}, "convergence_in_r²SCAN_at_295_K": {"meshes": {"electrons": [10, 10, 12], "phonons": [2, 2, 3], "scattering": [12, 12, 12]}, "compared_with": "only a scattering mesh of half the divisions", "largest_change_of_the_resistivity_along_an_axis_percent": -0.4}, "run_times": ["r²SCAN relaxation of the crystal, with a search for lower electronic states, in the DFT code (16 atoms): 164 s on 16 vCPUs (AMD EPYC).", "PBEsol relaxation of the crystal, with a search for lower electronic states, in the DFT code (16 atoms): 65 s on 32 vCPUs (AMD EPYC).", "RPBE relaxation of the crystal, with a search for lower electronic states, in the DFT code (16 atoms): 90 s on 32 vCPUs (AMD EPYC).", "r²SCAN phonons and phonon-limited resistivity, in the DFT code, 2 runs (16 atoms): 1,624 to 2,446 s each on 32 vCPUs (AMD EPYC).", "PBEsol phonons and phonon-limited resistivity, in the DFT code, 2 runs (16 atoms): 855 to 1,545 s each on 32 vCPUs (AMD EPYC).", "RPBE phonons and phonon-limited resistivity, in the DFT code, 2 runs (16 atoms): 1,395 to 1,871 s each on 32 vCPUs (AMD EPYC)."]}